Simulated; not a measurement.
{"formula": "KLuW2O8", "space_group": "C2/c", "property": "relaxed structure and ground state", "method": {"name": "r²SCAN", "program": "VASP 6.6.1", "in_general": "The crystal is relaxed with density functional theory in VASP, a plane-wave PAW code, using r²SCAN, a meta-GGA functional, with spin. DFT starts from a learned potential's guess (PET-MAD or PET-OMat) where that lies near the starting structure, and from the starting structure too where the guess goes far. A few collinear magnetic orders are tried wherever a moment survives, and the relaxation keeps the starting symmetry unless such an order lowers it. All this is at 0 K, for perfectly ordered crystals, without zero-point energy, spin–orbit coupling, a Hubbard U or long-range dispersion forces. VASP gives the energies, forces and stresses, and our own optimiser moves the atoms and the cell, with the stress corrected for the finite cutoff."}, "values": {"volume_Å3_per_atom": 12.88, "density_g_per_cm3": 7.62, "formation_energy_eV_per_atom": -2.761, "cohesive_energy_eV_per_atom": 6.39, "band_gap_eV": 3.96, "least_direct_gap_eV": 3.98, "magnetic_order": "none"}, "structure": {"cell": {"a": 10.632, "b": 10.267, "c": 7.485, "beta": 130.82}, "sites": [["K", "4e", 0, 0.2015, 0.25], ["Lu", "4e", 0, 0.7729, 0.25], ["W", "8f", 0.1977, 0.4997, 0.2348], ["O", "8f", 0.0221, 0.3905, 0.9678], ["O", "8f", 0.1255, 0.0846, 0.6883], ["O", "8f", 0.1918, 0.4245, 0.4452], ["O", "8f", 0.2209, 0.1578, 0.1217]], "relaxed_in": "r²SCAN", "starting_structure": "a measured one from the Crystallography Open Database", "before_relaxation": {"space_group": "C2/c", "cell": {"a": 10.591, "b": 10.245, "c": 7.5, "beta": 130.73}, "sites": [["K", "4e", 0, 0.201, 0.25], ["Lu", "4e", 0, 0.7718, 0.25], ["W", "8f", 0.1971, 0.4999, 0.2356], ["O", "8f", 0.0233, 0.3894, 0.9686], ["O", "8f", 0.1266, 0.083, 0.6891], ["O", "8f", 0.1901, 0.4232, 0.4421], ["O", "8f", 0.2212, 0.1588, 0.1218]]}}, "measured": ["Measured at an unlisted temperature: a = 10.591 Å, b = 10.245 Å, c = 7.500 Å and β = 130.73° (Wang et al., Crystal Growth & Design, 2005; COD 4505086). The relaxed volume is 0.3% larger. In the measured cell, the relaxed fractional coordinates put every atom within 0.03 Å of its measured place."], "notes_on_the_results": {"notes": ["Relaxed KLuW₂O₈: space group C2/c, 24 atoms in the primitive cell, 12.88 Å³ per atom, 7.62 g/cm³", "Neighbours: K has 12 O at 2.76 to 3.38 Å [2 more O at 3.84 Å]. Lu has 8 O (6 at 2.22 to 2.29 and 2 at 2.72 Å). W has 6 O at 1.79 to 2.27 Å [WO₆ octahedron, uneven bonds, angles 73 to 104°]. O1 has 2 W at 1.96 and 2.10 Å, 1 Lu at 2.24 Å and 1 K at 2.99 Å. O2 has 1 W at 1.79 Å, 1 Lu at 2.22 Å and 2 K at 2.87 and 3.38 Å. O3 has 2 W at 1.79 and 2.27 Å (134° apart) and 2 K at 2.76 and 2.80 Å. O4 has 1 W at 1.82 Å, 2 Lu at 2.29 and 2.72 Å and 1 K at 3.10 Å. The shortest W–W distance is 3.27 Å, Lu–W 3.55 Å, K–W 3.64 Å and K–Lu 3.75 Å.", "Formation energy: −2.761 eV per atom, from bcc K (space group Im-3m), hcp Lu (space group P6_3/mmc, ferromagnetic in r²SCAN, unlike the real metal; the moments lower it by about 25 meV per atom), bcc W (space group Im-3m) and O₂ molecules.", "Magnetism: no moments survive from a start with parallel spins.", "Band gap (r²SCAN): 3.96 eV, indirect, from a point near k = (0.24, 0.41, −0.17) to a point near k = (0, 0.44, 0). At their nearest, the two edges' k-points lie 0.16 Å⁻¹ apart. The least direct gap is 3.98 eV, at a point near k = (0, 0.44, 0). Here k is in the reciprocal axes of the conventional cell."]}, "run_times": {"this_calculation": ["VASP, r²SCAN single point (24 atoms, 16 k-points, spin-polarised, light settings): 15 min on 4 vCPUs (AMD EPYC).", "VASP, r²SCAN single point (24 atoms, 4×4×4 k-mesh): 7.5 min on 16 vCPUs (AMD EPYC).", "The learned potential PET-OMat, finite-difference Hessian to precondition DFT's relaxation (24 atoms): 13 s on 4 vCPUs (AMD EPYC).", "VASP, r²SCAN relaxation (24 atoms, 16 k-points, 8 steps): 24 min on 16 vCPUs (Intel Xeon).", "VASP, r²SCAN single point with band energies (24 atoms, 3×3×3 k-mesh, bands at 117 k-points): 29 min on 16 vCPUs (AMD EPYC).", "Together these used 17 vCPU-hours."]}}